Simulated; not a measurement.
{"formula": "WCrB", "space_group": "Pnma", "property": "magnetic ground state among collinear orders", "method": {"name": "r²SCAN", "program": "dft", "known_error": "On metals of V to Ni other than oxides and halides in our tests, it told rightly whether a magnet has a net moment or is an antiferromagnet in 82 of 96, made strong magnets' net moments 14% too large on average, and gave moments to 13 of 22 that have no magnetic order. Its competing phases and elements may have used any of our builds. Put on one zero, their energies agreed within 0.13 meV per atom in nine of ten, but about one magnetic run in fifty ended in another state."}, "notes": ["The values leave out spin–orbit coupling.", "r²SCAN puts the magnetic metals Cr, Fe and Co too low in energy beside many of their compounds, so one that has been made can seem unstable, most of all where that element is among its competing phases."], "values": {"magnetic_order": "none", "kind_of_order_is_decided_in_this_method": true, "net_moment_μB_per_formula_unit": 0.0}, "structure": {"cell": {"a": 5.895, "b": 3.054, "c": 7.112}, "sites": [["W", "4c", 0.0313, 0.25, 0.1712], ["Cr", "4c", 0.1393, 0.25, 0.5565], ["B", "4c", 0.2637, 0.25, 0.8582]], "relaxed_in": "r²SCAN", "starting_structure": "a calculated one from the Alexandria database"}, "ground_state": {"method": "r²SCAN", "program": "dft", "energy_above_hull_meV_per_atom": 17}, "notes_on_the_results": {"notes": ["No lower state came from starting with parallel or opposed spins."]}}